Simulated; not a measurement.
{"material": "amorphous Hf₅₈Sr₃₁Ta₁₁ oxide", "nominal_atomic_percent": {"Hf": 21.13, "O": 63.57, "Sr": 11.29, "Ta": 4.01}, "how_its_cells_were_made": "The learned potential PET-MAD-S 1.6 cooled 6 melts of about 99 atoms (starting temperature 4300 to 4500 K) at 94 to 99 K/ps, with its pressure corrected to DFT's, to 45% of their starting temperature, and then to 300 K in a few ps. VASP, in r²SCAN+rVV10 without spin, then relaxed each glass's atoms and volume at 0 K. Springs kept the hot anions from pairing. So fast a quench leaves more disorder than a real glass has, and the composition may really crystallise or unmix.", "cell": "Number 1 of 6. One cell's values scatter about the glass's.", "atoms_in_the_cell": {"Hf": 21, "O": 63, "Sr": 11, "Ta": 4}, "structure": {"method": "A learned potential's quench, last relaxed in r²SCAN+rVV10 by our DFT code.", "cubic_cell_side_angstrom": 10.993, "positions_angstrom": {"Hf": [[6.43, 5.84, 8.28], [8.0, 0.75, 10.49], [7.69, 6.27, 0.55], [1.02, 1.63, 4.22], [0.24, 6.34, 0.15], [7.65, 1.31, 4.43], [8.91, 9.54, 5.27], [7.06, 6.68, 5.38], [6.05, 9.1, 9.99], [9.84, 2.96, 1.38], [4.58, 0.63, 0.05], [4.29, 0.71, 4.25], [3.63, 2.97, 2.04], [5.29, 9.73, 6.41], [1.28, 9.51, 5.72], [5.43, 3.47, 10.12], [10.13, 0.85, 7.13], [6.69, 3.46, 2.15], [2.78, 9.7, 2.5], [1.24, 5.12, 3.47], [3.87, 7.44, 4.19]], "O": [[8.36, 0.3, 6.18], [5.45, 2.38, 1.03], [5.45, 7.52, 8.86], [2.08, 6.47, 10.38], [5.87, 2.0, 3.54], [2.2, 10.98, 4.01], [7.78, 5.26, 2.36], [6.3, 7.7, 0.5], [3.43, 2.74, 10.89], [1.39, 9.96, 1.17], [2.11, 9.7, 7.7], [10.19, 4.31, 3.04], [3.66, 0.68, 1.93], [9.56, 5.22, 0.52], [10.15, 4.1, 6.83], [3.65, 0.13, 6.17], [5.56, 5.72, 6.42], [10.08, 1.79, 5.07], [5.58, 10.19, 8.25], [4.61, 9.79, 3.77], [2.1, 8.52, 4.13], [8.73, 7.55, 1.84], [5.93, 1.52, 9.72], [4.28, 9.58, 10.91], [9.63, 0.76, 0.62], [4.88, 4.34, 2.66], [2.19, 4.39, 1.89], [6.79, 3.86, 8.64], [3.07, 2.41, 3.98], [7.95, 2.9, 5.72], [6.23, 4.82, 0.39], [7.98, 9.79, 9.77], [0.2, 6.56, 2.31], [4.44, 4.95, 9.19], [6.44, 10.77, 0.55], [8.86, 1.42, 8.69], [3.0, 0.42, 9.61], [10.71, 8.1, 10.7], [8.28, 5.18, 4.67], [0.78, 7.61, 6.63], [1.98, 5.1, 7.1], [4.05, 8.21, 6.06], [10.83, 5.89, 8.73], [7.96, 6.26, 9.62], [5.97, 0.47, 5.45], [0.35, 1.85, 2.39], [0.74, 1.36, 8.5], [2.85, 5.77, 4.44], [7.99, 6.57, 7.15], [5.81, 7.11, 3.85], [8.78, 7.64, 4.38], [3.36, 2.37, 7.6], [3.59, 7.88, 2.2], [10.68, 5.8, 4.92], [8.01, 2.78, 0.4], [0.89, 3.58, 4.77], [7.0, 8.76, 5.86], [10.72, 9.77, 4.43], [1.06, 0.64, 6.17], [0.08, 3.3, 10.83], [10.23, 9.85, 7.0], [8.38, 2.59, 3.02], [8.21, 10.5, 3.63]], "Sr": [[3.29, 6.99, 7.93], [6.66, 1.66, 7.49], [2.05, 3.9, 9.28], [2.01, 9.03, 10.07], [6.53, 9.04, 2.49], [10.12, 9.65, 1.91], [3.83, 4.01, 5.79], [1.08, 1.15, 0.05], [9.35, 8.11, 8.64], [4.16, 6.22, 0.69], [9.2, 3.99, 9.22]], "Ta": [[0.31, 5.81, 6.88], [2.46, 0.71, 7.78], [9.32, 6.22, 3.14], [9.59, 3.75, 5.04]]}}, "density": {"method": "The volume that VASP's r²SCAN+rVV10 gave after the learned potential's quench.", "known_error": "It was 4% from the measured density (root mean square) in 45 oxide glasses and dense films.", "g_per_cm3": 8.05}, "thermal_conductivity": {"method": "Calculated by the harmonic theory of Allen and Feldman, in r²SCAN+rVV10 without spin, by our plane-wave PAW DFT code. That relaxed the cell's atoms again at its volume, to 0.003 eV/Å, and found its force constants by perturbation theory, at 500 eV and Γ. They were interpolated to 4×4×4 wavevectors, with the long-ranged forces of the Born charges. A mode's diffusivity sums its couplings to the others by the heat flux, and we gave that sum's delta function a Gaussian's standard deviation of 1 meV, which is four spacings of the lower half of the modes. The modes have Bose–Einstein statistics, and the structure is frozen at every temperature. Anharmonicity, the long free paths of sound waves, any electrons' heat and a film's interfaces are left out.", "known_error": "It usually reads low, and it failed its check on films. For about 55 bulk oxide glasses at room temperature, it gave a median 0.8 of the measured value, and 0.65 to 1.1 for eight in ten. About a quarter of those were measured as diffusivities, which we multiplied by our own heat capacities. For 19 oxide and nitride films the median was 0.8 too, but that range was 0.5 to 1.6, and it predicted the changes between one laboratory's films no better than assuming none. In–Zn and In–Ga–Zn oxides read 0.45 to 0.75, and no oxide of Hf or Zr could be checked. Other temperatures are nearly unchecked, and the cold values can be much lower still, as Si₃N₄'s was at 100 K.", "at_300_k_w_per_m_k": 0.761, "along_x_y_and_z_at_300_k_w_per_m_k": [0.768, 0.751, 0.763], "by_temperature_w_per_m_k": {"100 K": 0.409, "150 K": 0.54, "200 K": 0.638, "250 K": 0.709, "300 K": 0.761, "400 K": 0.825, "500 K": 0.861, "600 K": 0.882}}, "dielectric_response": {"method": "Perturbation theory in r²SCAN+rVV10 by our DFT code, on a shifted 2×2×2 mesh, with the ions' part from the harmonic modes at Γ. One soft mode can dominate that part in a cell.", "known_error": "These weren't themselves checked against measurements. In 356 oxide cells both constants were a median 2% above those of a method in VASP, whose static constant erred by about 25% against measured oxides. That one was 1.6 to 1.8 times too high for five of nine films with much La or Zr, and only 0.4 to 0.6 of the four highest measured constants, those of Nb₂O₅, SrTa₂O₆, LaLuO₃ and a bismuth borate.", "electronic_dielectric_constant": 4.05, "static_dielectric_constant": 18.5, "mean_born_charges_e": {"Hf": 4.74, "O": -2.39, "Sr": 2.64, "Ta": 5.55}}, "run_times": ["r²SCAN+rVV10 relaxation, perturbation theory with a field and Allen–Feldman sums in our DFT code (99 atoms): 902 s on 16 vCPUs (AMD EPYC)."]}